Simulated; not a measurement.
{"formula": "Ba2Al2Ge2P", "space_group": "C2/m", "property": "optical response and colour of a metal", "method": {"name": "r²SCAN", "program": "dft", "known_error": "In our tests on 21 metals, its reflectance near 633 nm missed the measured one by 4 percentage points in the median, but by 19 to 28 in copper, TiN and AuAl₂, and in an earlier test by 38 in VN."}, "notes": ["The spectrum is that of independent particles, without local fields or spin–orbit coupling. The free electrons' damping isn't calculated, but taken as 0.1 eV. The transitions between bands are smeared by 0.1 eV, and their lifetimes, which would smooth peaks and dips, are left out.", "A reflectance is a flat surface's at normal incidence, and the colour is that of its mirror reflection in daylight. They and ε are means over polarisations. The film is free-standing and has that mean ε, and the sunlight is AM1.5G. The sphere is far smaller than the wavelength, and a value for a range is a mean over photon energy.", "The lowest plasmon is taken as the first energy at which ε₁ rises through zero with an ε₂ under 2, or under 5 if that zero is sharp. The strongest peak of energy loss can lie far higher. Over 8 eV ε₁ often grazes zero, so the plasmon can be many eV wide, and another zero could have counted. Its energy hasn't been tested against measurement."], "structure": {"cell": {"a": 13.088, "b": 4.285, "c": 8.112, "beta": 124.24}, "sites": [["Ba", "4i", 0.4405, 0, 0.6772], ["Al", "4i", 0.2012, 0, 0.0695], ["Ge", "4i", 0.1837, 0, 0.7312], ["P", "2a", 0, 0, 0]], "relaxed_in": "r²SCAN", "starting_structure": "a calculated one from the Alexandria database"}, "values": {"unscreened_plasma_energy_of_free_electrons_eV": 2.7, "least_unscreened_plasma_energy_over_polarisations_eV": 1.88, "polarisation_of_plasmon_and_onset": "in the direction in which the crystal conducts best", "lowest_plasmon_eV": 11.86, "interband_onset_eV": null, "reflectance_percent": {"450 nm": 41, "550 nm": 37, "633 nm": 36, "650 nm": 36}, "permittivity_at_633_nm": {"ε1": 9.2, "ε2": 10}, "interband_ε2": {"0.5 eV": 19, "0.75 eV": 8.5, "1 eV": 10, "1.25 eV": 6.2, "1.5 eV": 7.9, "2 eV": 9.9, "3 eV": 14, "5 eV": 9.3}, "colour_CIELAB": {"L*": 67, "a*": 1, "b*": -4, "C*": 4}, "sunlight_absorbed_by_an_opaque_piece_percent": 61, "daylight_through_a_10_nm_film_percent": 38, "width_of_hyperbolic_range_eV": 0.0, "absorption_of_a_small_sphere_in_water_um2_per_um3": {"400 to 700 nm": 11, "700 to 1350 nm": 6.5}, "mean_interband_ε2_from_800_to_2500_nm": 9.2}, "ground_state": {"method": "r²SCAN", "program": "dft", "energy_above_hull_meV_per_atom": 88, "magnetic_order": "none"}, "notes_on_the_results": {"notes": ["The free electrons' plasma energy is 2.70 eV (3.4 nearly perpendicular to the bc plane, 2.6 along b and 1.9 at 8° from c). The plasmon is given for light polarised in the direction in which the crystal conducts best. That polarisation's ε₁ first rises through zero at 1.34 eV, but with an ε₂ of 6.2 that is too damped to count as a plasmon. The lowest zero that is sharp, or has little loss, is the plasmon at 11.86 eV.", "Up to 8 eV, the mean ε₂ of the transitions between bands has a local peak of 14 at 3.0 eV. For light polarised in the direction in which the crystal conducts best, the ε₂ of the transitions between bands is already over 1 at 0.3 eV, the lowest energy that is looked at, so no onset is given. A clear window, in which it stays under 1 just above the plasmon, is looked for only where the plasmon lies under 5 eV.", "At 633 nm, by axis, ε is 5.0 + 8.2i nearly perpendicular to the bc plane, 10 + 7.0i along b and 12 + 15i at 8° from c. Depending on the polarisation, the reflectance runs from 32 to 44%, a contrast of 12 points.", "Between 0.5 and 5 eV, a small sphere of it in water absorbs with its most prominent peak at 0.79 eV, where its cross-section for each volume is 7.7 μm² per μm³ and ε is −1.8 + 6.6i for the polarisation that absorbs most. By 5 eV that cross-section has risen further, to 58. The sphere's plasmon needs ε₁ near −3.5 and a small ε₂.", "From 3.42 eV to 4.65 eV, ε₁ is negative for one polarisation and positive for another, and that is the widest of several such stretches. But to count as hyperbolic it has to be larger in size than ε₂ in both, and no such range is 0.05 eV wide. Within that stretch it comes nearest at 4.21 eV, where ε is −2.0 + 12i along b and 2.4 + 13i perpendicular to the ab plane."]}, "run_times": {"this_property": ["r²SCAN single point with independent-particle optics (7 atoms, 320 k-points, 80-point k-mesh for the optics, 92 bands, k·p interpolation between the k-points): 62 s on 4 vCPUs (AMD EPYC)."]}}